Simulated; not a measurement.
{"formula": "PtGeSb", "space_group": "P2_1/c", "property": "Mössbauer parameters", "of": {"nucleus": "121Sb"}, "method": {"name": "r²SCAN", "program": "dft", "known_error": "These runs use's own PAW data, which differ from the ground state's."}, "notes": ["The parameters are for atoms at rest. Velocities are for the γ ray of 37.13 keV. The coupling is eQVzz, for the ground level's tabulated quadrupole moment Q of −543 mb (Stone, IAEA, INDC(NDS)-0833, 2021).", "Spin–orbit coupling is left out, which can move the gradients at and beside Pt and Sb. In our tests it moved some heavy elements' by next to nothing, and Bi's in Bi₂Se₃ by over half."], "caution": "The crystal's structure or ground state is in some doubt; see the notes after the results.", "structure": {"cell": {"a": 6.504, "b": 6.457, "c": 6.553, "beta": 116.19}, "sites": [["Pt", "4e", 0.2209, 0.0081, 0.2124], ["Ge", "4e", 0.1541, 0.1395, 0.828], ["Sb", "4e", 0.3387, 0.6245, 0.14]], "relaxed_in": "r²SCAN", "starting_structure": "a calculated one from the Alexandria database"}, "values": {"sites": {"Sb": {"isomer_shift_mm_per_s": -0.17, "quadrupole_coupling_mm_per_s": -3.88, "Vzz_1e21_V_per_m2": 8.84, "asymmetry": 0.76, "Vzz_axis": "at 87° to its shortest bond (to Ge)"}}}, "ground_state": {"method": "r²SCAN", "program": "dft", "energy_above_hull_meV_per_atom": 0, "magnetic_order": "none"}, "notes_on_the_results": {"notes": ["By Löwdin's projections in the DFT code, Sb's valence shell holds 1.66 s and 3.24 p electrons, of which the p orbital along the axis of Vzz holds 1.06 electrons, and the two across it 1.09 each on average. These counts move charge from anions to cations, so they compare only between sites with like neighbours, and to about 0.03 electron. In our tests an imbalance of under 0.2 electron followed the gradient poorly. In a few test crystals an s electron was worth about −19 mm/s of shift, and a p electron +1.", "The isomer shift is against InSb, from the density at the nucleus by a straight line that is fitted to the measured shifts of 16 sites. How well it ranks similar crystals hasn't been tested.", "The remaining notes are on the crystal's structure and ground state.", "The ground state's bands, in r²SCAN, touch or overlap only slightly, and that functional can close a real gap."]}, "run_times": {"this_property": ["r²SCAN single point with electric field gradients (12 atoms, 810 k-points): 21 s on 16 vCPUs (Intel Xeon).", "r²SCAN single point with electric field gradients on a coarser k-mesh as a check (12 atoms, 392 k-points): 2.1 min on 4 vCPUs (Intel Xeon).", "r²SCAN single point (12 atoms, 392 k-points): 22 s on 16 vCPUs (AMD EPYC).", "Together these used 20 vCPU-minutes."]}}